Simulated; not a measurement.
{"formula": "FePt", "space_group": "P4/mmm", "property": "dilute substitutional solute", "of": {"solute": "Ag"}, "method": {"name": "r²SCAN supercell, relaxed in a fixed cell and corrected for its strain", "program": "dft", "known_error": "In pure non-magnetic metals, plain r²SCAN missed 22 measured heats of solution by 0.13 eV on average and up to 0.5, 32 changes of volume by 0.6 Å³ and up to 3.8, with transition metals' the worst, and 18 bindings with a vacancy by 0.07 eV and up to 0.2, and all three heats at saturation were 0.3 to 0.7 eV too high; no compound was checked; no magnet was checked in this functional."}, "notes": ["One atom of Ag took the place of one of Fe or Pt in a ferromagnetic supercell of 64 atoms that repeats every 10.7 Å, and the atoms were relaxed in the fixed cell. Each of two unlike sites was calculated.", "No site between the atoms was calculated. Each relaxation kept its starting symmetry, so a lower form with less would have been missed. Zero-point motion and the entropy of vibrations are left out.", "The values leave out spin–orbit coupling.", "The remaining notes are on the crystal's structure and ground state.", "r²SCAN can give a metal moments that are too large, or that the real one lacks, and can choose the wrong order."], "structure": {"cell": {"a": 2.732, "c": 3.726}, "sites": [["Fe", "1a", 0, 0, 0], ["Pt", "1d", 0.5, 0.5, 0.5]], "relaxed_in": "r²SCAN", "starting_structure": "a measured one from the Crystallography Open Database"}, "values": {"replaces": "Fe", "heat_of_solution_from_its_element_eV": 0.59, "chemical_potential_of_the_replaced_atom_for_that_heat_from_its_element_eV": -0.43, "heat_of_solution_at_saturation_eV": 0.59, "change_of_volume_Å3_per_solute_atom": 5.1}, "ground_state": {"method": "r²SCAN", "program": "dft", "energy_above_hull_meV_per_atom": 0, "magnetic_order": "ferromagnetic"}, "notes_on_the_results": {"notes": ["Its heat of solution on Fe is 0.59 eV, counted from fcc Ag (space group Fm-3m). That is for the growth of the host that favours the solute most, with a chemical potential, counted from the element at 0 K, of −0.43 eV for Fe, in equilibrium with solid Fe₃Pt₅ from Alexandria. It would be 0.74 eV on Pt, in the growth that favours each. So those differences aren't site preferences. In a growth in which the host is poorest in Fe, the Ag prefers the site of Fe to that of Pt by 0.51 eV. In a growth in which the host is poorest in Pt, the Ag prefers the site of Pt to that of Fe by 0.21 eV. None of the compounds of Ag that were calculated would form first in that growth, so the heat at saturation is the same. The higher that is, the less dissolves.", "Relaxing moves the nearest atoms: 8 Pt by 0.06 Å outwards on average; 4 Fe by 0.05 Å outwards on average. By the cell's stress and the host's bulk modulus, each atom of Ag would swell the crystal by 5.1 Å³, or 37% of a mean atom's volume. For the fixed cell's strain, 0.01 eV has been taken off its energy there. The Ag has next to no moment. It changes the crystal's net moment by −3.12 μB."]}, "run_times": {"this_property": ["Choice of a supercell: 3 s on 16 vCPUs (Intel Xeon).", "r²SCAN single point, 3 runs (2 atoms, 6,144 k-points, spin-polarised): 12 to 16 s each on 4 vCPUs (AMD EPYC), summing to 43 s.", "r²SCAN single point, 8 runs (64 atoms, spin-polarised): from 37 s (16 k-points) to 3.7 min (192 k-points) on 16 vCPUs (AMD EPYC), summing to 17 min.", "r²SCAN relaxation in a fixed cell, 4 runs (64 atoms, 16 k-points, spin-polarised): from 90 s (5 steps) to 1.9 min (7 steps) on 16 vCPUs (AMD EPYC), summing to 7.0 min.", "Together these used 6.3 vCPU-hours.", "Its runs, timed or not, include those on the perfect crystal, but not any shared ones behind its elements' energies and its competing phases."]}}